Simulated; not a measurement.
{"formula": "KEu2MoO6", "space_group": "C2/m", "property": "Bader charges", "method": {"name": "r²SCAN, with Bader's analysis of the density", "program": "our DFT code", "known_error": "In our tests on over 100 crystals, our DFT code's and VASP's mean charges of an element differed by 0.01 e in the median, and by about 0.3 e at most, in perchlorates, where our DFT code's match a calculation with all the electrons."}, "notes": ["Sites are numbered by element in the order of the structure's list, and are given only where an element's atoms differ by 0.05 e or more.", "A Bader charge is not an oxidation state: in a salt it's usually smaller, and in an alloy it also counts how the atoms share the space.", "Our own script averages the atoms' charges, and gives any maximum of the density on a bond between two like atoms of a non-metal or metalloid to those atoms.", "Electrons between the atoms, as in an electride, count as an atom's unless the density has a maximum there.", "The remaining notes are on the crystal's structure and ground state.", "r²SCAN can make the volume of a compound of divalent Eu 5% too small. It also binds trivalent Eu too weakly, by about 0.6 eV for each Eu atom beyond its usual error, in our test against measurement.", "r²SCAN can choose the wrong magnetic order in a metal."], "caution": "The crystal's structure or ground state is in some doubt; see the notes after the results.", "values": {"mean_charges_e": {"K": 0.85, "Eu": 1.89, "Mo": 2.72, "O": -1.22}, "charges_of_unlike_sites_e": {"Eu1": 1.92, "Eu2": 1.86, "O1": -1.36, "O2": -1.11, "O3": -1.19, "O4": -1.25}, "mean_basin_volumes_Å3": {"K": 17.9, "Eu": 16.5, "Mo": 10.0, "O": 14.8}}, "structure": {"cell": {"a": 12.564, "b": 5.68, "c": 8.733, "beta": 106.15}, "sites": [["K", "4i", 0.1161, 0, 0.4768], ["Eu", "4i", 0.1273, 0, 0.9333], ["Eu", "4i", 0.4113, 0, 0.8006], ["Mo", "4i", 0.3428, 0, 0.2959], ["O", "4g", 0, 0.2501, 0], ["O", "4i", 0.3251, 0, 0.491], ["O", "8j", 0.0499, 0.2733, 0.7019], ["O", "8j", 0.2412, 0.2257, 0.174]], "relaxed_in": "r²SCAN", "starting_structure": "a guess, made by putting other elements into another crystal's structure, and relaxing or resizing it with learned potentials"}, "ground_state": {"method": "r²SCAN", "program": "our DFT code", "energy_above_hull_meV_per_atom": 0, "magnetic_order": "ferromagnetic", "kind_of_order_is_decided_in_this_method": false}, "notes_on_the_results": {"notes": ["The remaining notes are on the crystal's structure and ground state.", "Its Eu has a moment of about 6 μB, which marks it as trivalent, or nearly so. The real trivalent ion has no moment in its ground state, since its orbital moment, which is left out here, cancels its spin. r²SCAN also puts its one empty majority-spin 4f level at or just above the Fermi level, which closes any real gap or makes it far too narrow.", "The magnetic order is undecided, since the lowest states are too close to rank with confidence.", "r²SCAN puts europium's filled 4f states too high, which often closes a gap, and then makes its magnetic order unreliable. In that functional the crystal's electrons nearly fill whole bands, so the real one may well be a semiconductor."]}, "run_times": {"this_property": ["Our DFT code, r²SCAN single point with Bader charges (20 atoms, 288 k-points, spin-polarised): 72 s on 16 vCPUs (Intel Xeon)."]}}